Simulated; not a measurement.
{"formula": "MgIrPtGa", "space_group": "F-43m", "property": "Mössbauer parameters", "of": {"nucleus": "193Ir"}, "method": {"name": "r²SCAN", "program": "dft", "known_error": "In our tests its isomer shifts missed 7 measured ones by 0.12 mm/s on average, of a range of 2.5, but none was in an alloy."}, "notes": ["The parameters are for atoms at rest. They are calculated with harder PAW data than usual. Velocities are for the γ ray of 73 keV.", "The isomer shift is against Ir metal, from the density at the nucleus by a straight line that is fitted to the measured shifts of 7 sites. So few sites make the known error itself unsure, and five of them are complex ions, which we calculated in salts of our own choice.", "The values leave out spin–orbit coupling."], "structure": {"cell": {"a": 6.132}, "sites": [["Mg", "4a", 0, 0, 0], ["Ir", "4c", 0.25, 0.25, 0.25], ["Pt", "4d", 0.75, 0.75, 0.75], ["Ga", "4b", 0.5, 0.5, 0.5]], "relaxed_in": "r²SCAN", "starting_structure": "a calculated one from the Alexandria database"}, "values": {"sites": {"Ir": {"isomer_shift_mm_per_s": -0.91, "quadrupole_splitting_mm_per_s": 0}}}, "ground_state": {"method": "r²SCAN", "program": "dft", "energy_above_hull_meV_per_atom": 82, "magnetic_order": "none"}, "notes_on_the_results": {"notes": ["By Löwdin's projections, Ir's d orbitals hold 8.39 electrons. These counts move charge from anions to cations, so they compare only between sites with like neighbours, and to about 0.03 electron."]}, "run_times": {"this_property": ["r²SCAN single point with electric field gradients, 2 runs (4 atoms, 800 eV cutoff): 35 s (19×19×19 k-mesh) and 64 s (26×26×26 k-mesh) on 4 vCPUs (Intel Xeon).", "r²SCAN single point (4 atoms, 15×15×15 k-mesh): 7 s on 4 vCPUs (AMD EPYC).", "Together these used 7.1 vCPU-minutes."]}}